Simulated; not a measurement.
{"formula": "YSc5Ni6", "space_group": "Cmmm", "property": "orbital make-up of the electronic states", "method": {"name": "r²SCAN, with Löwdin's projections of the states", "program": "our DFT code", "known_error": "In our tests on 61 crystals, our DFT code and VASP agreed within 0.05 eV on a centre and 1 point on a share nine times in ten, but another choice of orbitals often changes a share by 10 to 60% of itself, and typically moves a centre by 0.1 eV, or by 0.3 for an early metal's d and 0.7 for a metal's p."}, "notes": ["Our DFT code projects the states on free atoms' orbitals, made orthogonal by Löwdin's method, and our own script averages over energy, so counts and shares are approximate.", "A shell's centre is the mean energy of the middle 80% of its filled states, over all its element's atoms, and its marks are the means around their 10% and 90% points. Its count includes its share of the bonds, so a formally empty shell has one too.", "Energies are from the Fermi level, and states are counted down to −12 eV, or −17 for Y 4d and Sc 3d. A shell may have gaps between its marks, so its centre is a mean and needn't be a level. Weight in a distant band can pull a mark far out, and the centre too.", "Densities of states are of both spins, and are converged to about 5%, except beside narrow peaks and in dips. Those at the Fermi level are averaged over about 0.1 eV, so beside a steep edge they take in its tail.", "The rest of the states lies in shells that aren't named, such as most elements' outer s, or in no orbital, as between the atoms. Most metals' empty p shells aren't projected on, so their neighbours' counts and shares take in part of that weight.", "The d shells of Y and Sc are wide enough to take in part of the neighbours' states, so their weight in the filled states and at the Fermi level can be too high."], "structure": {"cell": {"a": 4.49, "b": 13.52, "c": 6.391}, "sites": [["Y", "2a", 0, 0, 0], ["Sc", "2d", 0, 0, 0.5], ["Sc", "4i", 0, 0.3304, 0], ["Sc", "4j", 0, 0.3336, 0.5], ["Ni", "4l", 0, 0.5, 0.2679], ["Ni", "8n", 0, 0.1724, 0.2563]], "relaxed_in": "r²SCAN", "starting_structure": "a calculated one from the Alexandria database"}, "values": {"filled_shells": {"Y 4d": {"electrons_per_atom": 2.5, "centre_eV": -2.4, "lower_mark_eV": -4.0, "upper_mark_eV": -0.6}, "Sc 3d": {"electrons_per_atom": 1.9, "centre_eV": -2.16, "lower_mark_eV": -3.7, "upper_mark_eV": -0.4}, "Ni 3d": {"electrons_per_atom": 8.9, "centre_eV": -2.05, "lower_mark_eV": -2.8, "upper_mark_eV": -1.2}}, "states_at_the_fermi_level_per_eV_per_atom": 0.65, "mean_states_per_eV_per_atom_in_ranges_from_the_fermi_level": {"−1.5 to 0 eV": 0.68, "−0.3 to 0 eV": 0.64, "0 to 0.3 eV": 0.68, "0 to 1.5 eV": 1.0}, "shares_at_the_fermi_level_percent": {"Sc 3d": 35, "Ni 3d": 34, "Y 4d": 7, "the rest": 24}, "states_at_the_fermi_level_per_eV_per_atom_of_its_element": {"Y 4d": 0.55, "Sc 3d": 0.55, "Ni 3d": 0.44}}, "ground_state": {"method": "r²SCAN", "program": "our DFT code", "energy_above_hull_meV_per_atom": 25, "magnetic_order": "none"}, "notes_on_the_results": {"notes": ["Within 1.5 eV of the Fermi level the density of states, per eV and atom and averaged over about 0.1 eV, is highest (1.96) at +1.30 eV. It stays above half of that from +0.88 to +1.43 eV. Within 1.5 eV of the Fermi level it is lowest (0.41) at the upper end of that range."]}, "run_times": {"this_property": ["Our DFT code, r²SCAN single point with density of states (12 atoms, 384 k-points, 2,816-point k-mesh for the density of states): 49 s on 16 vCPUs (AMD EPYC)."]}}